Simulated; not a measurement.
{"material": "amorphous SiO₂/largely crystalline HfO₂ with an oxide layer of 75% Al and 25% Sn", "family": "dipole layers between amorphous silica and largely crystalline hafnia", "design": {"dopant": "Sn", "codopant": "Al", "share": 75}, "added_cations_1e14_per_cm2": {"Al": 5.44, "Sn": 1.81}, "method": "Learned potentials made this structure. NEP89 quenched the two films, and PET-MAD relaxed them, and then, with every mass set to 25 u, melted the middle of the stack at 5000 K, held it at 3200 K for 4.5 ps, cooled it to 1400 K in 9 ps and then to 100 K, and relaxed it. r²SCAN at 500 eV (PAW, Γ point, dipole correction) then relaxed it for up to 12 steps, towards 0.12 eV/Å. Atoms tagged 0 stayed where the potentials put them, and those tagged 2 moved as one body. The undoped stacks' and crystalline oxides' values were calculated beforehand in the DFT code, with the same PAW files. A threshold shift is the vacuum step of a blank, which is the same stack with a layer of HfO₂, less this stack's.", "check_against_measurements": "This method missed its check: for six elements, differences between mean shifts were 0.32 V off, where 0.25 was allowed and predicting no change gives 0.44. That supports a large change's direction, and not its size. The other quantities are unchecked. Measured with Al alone, in other stacks: +40 mV for each 10¹⁴/cm² (Suarez-Segovia et al., IEEE Electron Device Letters), and +0.12 V for 0.56 nm of its oxide (Zheng et al., IEEE Transactions on Electron Devices, 2022). No measured shift was compared for Sn.", "limits": "There is no silicon channel, gate metal or fixed charge, and the layer was put at the interface by hand. The potentials have no explicit long-range electrostatics. PET-MAD's energies favour large dipoles more than r²SCAN's do, so it probably exaggerates differences between layers. The slab's free faces can set its gap. The melt's height is fixed by an assumed volume for each oxide, which the added thickness mostly repeats.", "note": "This is one small glass. Its step scatters from glass to glass by 0.6 to 1.2 V, depending on the layer, so only the mean of many is a prediction. A state's shares are as the DFT code divides it among the atoms, and another division would give other shares.", "zero_of_the_shifts": "The blank only adds HfO₂ to HfO₂, which should shift nothing, yet its vacuum step lies 0.26 ± 0.05 V from that of the stack with no layer, for an unknown cause. So the zero of these shifts is unsure by about that much, and those from the blank were mostly more negative than the measured ones. This layer's mean shift is negative from the blank and positive from the stack with no layer, so the calculation doesn't show which way it moves a threshold.", "threshold_shift_of_all_cells_V": {"mean": -0.05, "standard_error": 0.076, "cells": 117, "mean_from_the_stack_with_no_layer": 0.253}, "r2SCAN": {"vacuum_step_hafnia_less_silica_eV": -1.014, "slab_gap_eV": 3.301, "highest_filled_state_shares": {"Si": 0.0, "O": 0.94, "Hf": 0.05, "Al": 0.0, "Sn": 0.0}, "lowest_empty_state_shares": {"Si": 0.09, "O": 0.57, "Hf": 0.01, "Al": 0.01, "Sn": 0.31}, "threshold_shift_V": -0.827, "largest_force_left_eV_per_angstrom": 0.113, "dopants": {"Al": {"effective_coordination_number": 4.11, "oxygen_bond_angstrom": 1.8, "share_of_its_oxygens_on_Si": 0.62, "share_of_its_oxygens_on_Hf": 0.67}, "Sn": {"effective_coordination_number": 5.14, "oxygen_bond_angstrom": 2.036, "share_of_its_oxygens_on_Si": 0.78, "share_of_its_oxygens_on_Hf": 0.22}}, "Si_O_Si_bridges": 38, "oxygens_on_one_Si": 22, "O_O_bonds": 0}, "structure_from_the_learned_potentials": {"cell_angstrom": [10.5, 10.5, 29.0], "elements": "Si O O O O Si Si O O O Si O Si O O Si Si O Si Si O O O O O O O Si O O Si O O O O O O O Si O Si Si O O Si O Si O O O O Si O O O O Si O O O Si O O Si O O Si O O Si Si Si O O O O Hf O O Hf Hf O O O O O Hf O O O O O Hf O O O Hf O O O O O O Hf O O Hf Hf Hf O O O O O Hf O O Hf Hf Hf O O Hf O O Hf O O O O Hf Hf O O Hf O Hf O Hf Hf O Hf Hf O O O O Al O O O Sn O Sn O Al O O Al Al O Al O O Al", "tags": "111110100100100011010101010011010011110010011010100100100001111001011011112111211211121112121122212211112122121221111112222221212122112222122222111111111111111111111", "positions_angstrom": [[2.958, 8.364, 15.097], [9.578, 5.585, 10.73], [0.483, 6.338, 12.827], [0.531, 9.28, 11.815], [7.278, 5.787, 15.964], [1.683, 9.349, 6.066], [0.409, 5.306, 11.561], [3.358, 4.165, 8.662], [4.925, 0.256, 5.824], [8.766, 8.083, 10.604], [9.61, 0.079, 6.251], [5.833, 0.377, 8.291], [2.788, 4.209, 14.413], [0.012, 7.313, 8.943], [5.95, 8.423, 5.495], [5.747, 9.278, 8.561], [8.547, 1.7, 10.085], [3.3, 5.481, 13.575], [7.364, 8.308, 6.339], [7.214, 2.563, 12.446], [2.105, 6.207, 7.91], [8.643, 1.921, 12.98], [8.967, 1.576, 6.073], [2.095, 9.371, 14.067], [4.511, 8.769, 7.615], [5.398, 8.729, 10.039], [7.072, 8.589, 7.922], [4.584, 9.181, 6.021], [8.783, 0.123, 10.576], [2.944, 8.63, 11.031], [1.116, 0.447, 8.372], [1.251, 4.382, 14.868], [8.209, 4.13, 6.763], [3.106, 8.949, 5.343], [8.551, 4.824, 17.86], [0.005, 3.99, 12.564], [7.251, 2.322, 10.833], [8.961, 9.089, 13.011], [8.014, 2.541, 6.995], [8.266, 6.064, 8.663], [9.206, 6.803, 9.742], [0.682, 6.831, 7.538], [0.907, 7.991, 6.46], [3.031, 9.051, 16.521], [4.747, 5.638, 12.814], [1.533, 2.036, 8.356], [9.342, 9.353, 11.462], [8.243, 2.182, 8.567], [1.656, 5.177, 10.518], [2.145, 10.183, 7.378], [6.48, 2.259, 6.587], [1.998, 9.919, 11.266], [10.131, 0.107, 7.808], [10.202, 5.732, 6.882], [5.785, 1.876, 12.858], [7.892, 6.78, 6.17], [8.597, 5.654, 7.113], [3.987, 2.076, 7.396], [8.492, 9.428, 5.931], [0.648, 1.342, 12.897], [10.084, 2.348, 12.333], [3.814, 6.523, 9.738], [9.902, 2.388, 10.696], [5.31, 1.259, 7.028], [0.48, 10.253, 5.372], [3.646, 2.015, 10.012], [3.064, 2.584, 8.595], [1.423, 10.479, 9.867], [4.862, 7.042, 12.012], [2.675, 5.5, 9.23], [4.255, 7.747, 10.692], [8.977, 5.881, 16.409], [7.089, 7.744, 19.217], [3.502, 2.771, 19.714], [1.852, 9.336, 21.843], [7.07, 0.367, 20.098], [0.253, 3.115, 16.546], [5.859, 5.771, 14.056], [8.851, 9.336, 21.841], [0.116, 10.034, 17.546], [1.968, 6.849, 19.568], [3.602, 9.009, 23.656], [3.664, 0.218, 20.067], [10.342, 9.367, 15.712], [1.023, 8.078, 18.159], [1.848, 1.363, 21.641], [3.581, 9.735, 18.267], [0.146, 5.902, 19.914], [2.448, 5.934, 17.826], [5.351, 4.084, 21.842], [4.924, 2.735, 17.642], [8.852, 4.087, 21.845], [5.397, 1.441, 19.478], [6.468, 8.294, 16.463], [3.601, 1.316, 23.596], [0.1, 6.569, 23.606], [3.603, 10.448, 22.125], [3.981, 1.122, 15.119], [7.102, 6.567, 23.601], [1.853, 4.087, 21.84], [1.911, 0.43, 18.083], [1.691, 3.252, 17.912], [9.849, 1.587, 17.53], [3.469, 4.139, 18.256], [0.104, 3.758, 23.655], [1.107, 1.741, 15.533], [5.351, 7.863, 23.232], [0.1, 10.45, 22.126], [5.403, 6.684, 19.571], [7.1, 3.758, 23.657], [6.404, 3.279, 15.668], [0.101, 9.011, 23.655], [8.849, 1.364, 21.645], [0.097, 0.128, 19.906], [0.04, 8.369, 14.06], [3.807, 7.975, 19.319], [0.078, 5.485, 16.816], [6.714, 4.002, 17.592], [8.716, 6.266, 19.384], [8.851, 7.864, 23.232], [8.853, 6.615, 21.647], [3.603, 6.567, 23.604], [5.351, 2.612, 23.231], [5.349, 1.362, 21.645], [0.101, 1.317, 23.598], [1.578, 1.809, 19.598], [7.1, 9.009, 23.656], [9.538, 6.707, 14.9], [5.349, 6.61, 21.648], [9.093, 4.308, 15.208], [8.852, 2.612, 23.231], [1.85, 7.864, 23.235], [3.561, 5.46, 20.003], [7.042, 5.314, 20.018], [0.102, 5.202, 22.132], [5.352, 9.334, 21.839], [3.602, 5.201, 22.13], [7.102, 1.316, 23.602], [8.866, 1.308, 19.461], [7.102, 5.199, 22.13], [1.85, 6.615, 21.65], [1.852, 2.612, 23.227], [7.103, 10.45, 22.128], [3.601, 3.758, 23.655], [10.346, 2.691, 19.874], [2.933, 0.509, 12.126], [4.819, 4.359, 11.821], [10.343, 5.2, 14.152], [3.658, 3.897, 15.749], [2.895, 2.918, 13.362], [7.379, 4.065, 12.96], [2.266, 0.98, 14.108], [1.714, 7.26, 15.245], [4.175, 2.435, 11.833], [7.192, 2.577, 18.889], [1.249, 6.776, 16.864], [4.378, 7.76, 14.732], [5.268, 0.123, 18.014], [7.626, 8.572, 17.696], [7.2, 4.529, 14.612], [5.276, 5.364, 18.004], [5.911, 7.121, 15.345], [8.872, 7.227, 17.492], [8.694, 9.899, 18.145], [4.76, 2.463, 15.853]]}, "structure_after_r2SCAN": {"cell_angstrom": [10.5, 10.5, 29.0], "elements": "Si O O O O Si Si O O O Si O Si O O Si Si O Si Si O O O O O O O Si O O Si O O O O O O O Si O Si Si O O Si O Si O O O O Si O O O O Si O O O Si O O Si O O Si O O Si Si Si O O O O Hf O O Hf Hf O O O O O Hf O O O O O Hf O O O Hf O O O O O O Hf O O Hf Hf Hf O O O O O Hf O O Hf Hf Hf O O Hf O O Hf O O O O Hf Hf O O Hf O Hf O Hf Hf O Hf Hf O O O O Al O O O Sn O Sn O Al O O Al Al O Al O O Al", "tags": "111110100100100011010101010011010011110010011010100100100001111001011011112111211211121112121122212211112122121221111112222221212122112222122222111111111111111111111", "positions_angstrom": [[2.746, 8.356, 15.038], [9.559, 5.574, 10.704], [0.364, 6.347, 12.81], [0.44, 9.262, 11.767], [7.039, 5.818, 15.887], [1.683, 9.349, 6.066], [0.375, 5.3, 11.556], [3.358, 4.165, 8.662], [4.925, 0.256, 5.824], [8.712, 8.076, 10.564], [9.61, 0.079, 6.251], [5.833, 0.377, 8.291], [2.579, 4.232, 14.354], [0.012, 7.313, 8.943], [5.95, 8.423, 5.495], [5.747, 9.278, 8.561], [8.473, 1.693, 10.076], [3.092, 5.482, 13.48], [7.364, 8.308, 6.339], [7.088, 2.548, 12.409], [2.105, 6.207, 7.91], [8.527, 1.942, 12.957], [8.967, 1.576, 6.073], [1.908, 9.393, 14.025], [4.511, 8.769, 7.615], [5.371, 8.746, 10.042], [7.072, 8.589, 7.922], [4.584, 9.181, 6.021], [8.712, 0.116, 10.514], [2.896, 8.638, 11.029], [1.116, 0.447, 8.372], [1.053, 4.414, 14.835], [8.209, 4.13, 6.763], [3.106, 8.949, 5.343], [8.282, 4.898, 17.791], [-0.082, 3.987, 12.539], [7.155, 2.289, 10.802], [8.816, 9.137, 12.937], [8.014, 2.541, 6.995], [8.266, 6.064, 8.663], [9.199, 6.802, 9.733], [0.682, 6.831, 7.538], [0.907, 7.991, 6.46], [2.834, 9.031, 16.461], [4.56, 5.614, 12.752], [1.533, 2.036, 8.356], [9.261, 9.361, 11.407], [8.243, 2.182, 8.567], [1.639, 5.186, 10.519], [2.145, 10.183, 7.378], [6.48, 2.259, 6.587], [1.924, 9.908, 11.267], [10.131, 0.107, 7.808], [10.202, 5.732, 6.882], [5.663, 1.851, 12.822], [7.892, 6.78, 6.17], [8.597, 5.654, 7.113], [3.987, 2.076, 7.396], [8.492, 9.428, 5.931], [0.513, 1.308, 12.832], [9.97, 2.36, 12.313], [3.801, 6.549, 9.704], [9.811, 2.398, 10.684], [5.31, 1.259, 7.028], [0.48, 10.253, 5.372], [3.618, 1.986, 10.004], [3.064, 2.584, 8.595], [1.389, 10.477, 9.862], [4.774, 7.026, 11.988], [2.675, 5.5, 9.23], [4.212, 7.768, 10.674], [8.723, 5.943, 16.341], [6.75, 7.826, 19.072], [3.18, 2.87, 19.637], [1.508, 9.432, 21.748], [6.736, 0.444, 19.999], [-0.035, 3.166, 16.459], [5.643, 5.724, 14.004], [8.506, 9.432, 21.747], [-0.205, 10.112, 17.476], [1.656, 6.93, 19.488], [3.258, 9.106, 23.561], [3.314, 0.326, 19.975], [10.114, 9.394, 15.645], [0.725, 8.167, 18.074], [1.503, 1.46, 21.547], [3.247, 9.821, 18.199], [-0.186, 6.002, 19.824], [2.149, 6.012, 17.749], [5.007, 4.181, 21.747], [4.661, 2.831, 17.608], [8.508, 4.184, 21.75], [5.084, 1.523, 19.392], [6.268, 8.354, 16.265], [3.256, 1.413, 23.501], [-0.244, 6.666, 23.512], [3.258, 10.545, 22.03], [3.763, 1.152, 15.12], [6.757, 6.664, 23.506], [1.508, 4.184, 21.745], [1.59, 0.504, 17.97], [1.395, 3.322, 17.819], [9.537, 1.666, 17.445], [3.163, 4.222, 18.175], [-0.241, 3.854, 23.56], [0.83, 1.77, 15.468], [5.006, 7.96, 23.137], [-0.244, 10.547, 22.031], [5.07, 6.777, 19.477], [6.755, 3.854, 23.562], [6.185, 3.304, 15.637], [-0.244, 9.108, 23.56], [8.504, 1.46, 21.55], [-0.232, 0.202, 19.802], [-0.148, 8.401, 14.011], [3.477, 8.068, 19.258], [-0.184, 5.552, 16.729], [6.428, 4.11, 17.553], [8.393, 6.353, 19.299], [8.506, 7.96, 23.138], [8.508, 6.712, 21.553], [3.258, 6.664, 23.509], [5.006, 2.709, 23.136], [5.004, 1.459, 21.55], [-0.244, 1.414, 23.503], [1.266, 1.889, 19.5], [6.755, 9.106, 23.561], [9.294, 6.745, 14.816], [5.004, 6.707, 21.553], [8.87, 4.337, 15.136], [8.507, 2.709, 23.136], [1.506, 7.961, 23.141], [3.24, 5.55, 19.914], [6.705, 5.409, 19.909], [-0.243, 5.299, 22.038], [5.008, 9.431, 21.745], [3.258, 5.298, 22.036], [6.757, 1.413, 23.508], [8.538, 1.404, 19.37], [6.757, 5.296, 22.035], [1.505, 6.712, 21.556], [1.507, 2.709, 23.133], [6.758, 10.547, 22.034], [3.256, 3.855, 23.561], [10.035, 2.766, 19.782], [2.829, 0.512, 12.14], [4.628, 4.326, 11.773], [10.152, 5.25, 14.125], [3.452, 3.935, 15.687], [2.705, 2.923, 13.33], [7.205, 4.057, 12.907], [2.063, 0.996, 14.114], [1.482, 7.28, 15.178], [4.027, 2.396, 11.853], [6.892, 2.68, 18.847], [0.962, 6.861, 16.794], [4.14, 7.709, 14.66], [4.93, 0.208, 17.927], [7.335, 8.642, 17.566], [6.999, 4.519, 14.558], [4.964, 5.47, 17.9], [5.69, 7.111, 15.25], [8.599, 7.3, 17.406], [8.369, 9.978, 18.037], [4.551, 2.5, 15.835]]}, "run_times": ["melt and quench of 2 cells with the learned potential PET-MAD, 64 runs (165 atoms): 2,051 to 6,573 s each on 4 vCPUs (AMD EPYC, Intel Xeon).", "r²SCAN relaxation, 127 runs (165 atoms): 98 to 1,062 s each on 16 vCPUs (AMD EPYC, Intel Xeon).", "HSE06 single point, 3 runs (165 atoms): 389 to 684 s each on 16 vCPUs (AMD EPYC)."]}